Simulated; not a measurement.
{"formula": "K3IrCl7", "space_group": "Cm", "property": "magnetic ground state among collinear orders", "method": {"name": "r²SCAN+rVV10", "program": "The DFT code, and the DFT code for spin–orbit coupling, in r²SCAN's locally collinear form", "known_error": "On insulators without a U in our tests, it told rightly whether a magnet has a net moment or is an antiferromagnet in 124 of 135, missed measured ordered moments by 0.4 μB on average, and gave an order to 9 of 22 that really have none. Its competing phases and elements may have used any of our builds. Put on one zero, their energies agreed within 0.13 meV per atom in nine of ten, but about one magnetic run in fifty ended in another state."}, "notes": ["The moments are spins alone, and a site's is that within a sphere whose radius is about 0.4 of its atom's shortest bond. That holds only a third to three quarters of a 4d or 5d ion's spin.", "A label such as Cl3 counts that element's sites, in the structure's order.", "The values with spin–orbit coupling rest on a further run, with no atom moved and the spins started along c. All the others leave it out.", "The ground state's two gaps alone don't show whether spin–orbit coupling has inverted the bands.", "Without a U, the gap in r²SCAN+rVV10 of a compound with moments on an open d shell can be several times too narrow.", "The magnetic orders were compared without spin–orbit coupling, which is strong on Ir, and can change which is lowest."], "caution": "Some of these results are doubtful; see the notes after them.", "values": {"magnetic_order": "antiferromagnetic", "kind_of_order_is_decided_in_this_method": false, "net_moment_μB_per_formula_unit": 0.0, "site_moments_μB": {"Ir": [0.5, -0.5], "Cl3": [0.04, -0.04], "Cl4": [0.08, -0.08], "Cl5": [0.04, -0.04]}, "with_spin_orbit": {"sizes_of_spin_moments_μB": {"Ir": 0.06}}, "without_it_on_the_same_k_points": {"sizes_of_spin_moments_μB": {"Ir": 0.5}}, "list_of_orders": [{"order": "the ground state's order (spins opposed in none of the Ir–Ir pairs at 6.35 Å and all at 7.93 Å)", "energy_meV_per_magnetic_atom": -0.4}, {"order": "parallel spins", "energy_meV_per_magnetic_atom": 0}, {"order": "spins opposed in half of the Ir–Ir pairs at 6.35 Å and none at 7.93 Å", "energy_meV_per_magnetic_atom": 2.4}, {"order": "spins opposed in half of the Ir–Ir pairs at 6.35 Å and all at 7.93 Å", "energy_meV_per_magnetic_atom": 2.7}, {"order": "spins opposed in all of the Ir–Ir pairs at 6.35 Å and all at 7.93 Å", "energy_meV_per_magnetic_atom": 5.0}]}, "structure": {"cell": {"a": 8.532, "b": 9.403, "c": 7.931, "beta": 106.37}, "sites": [["K", "2a", 0, 0, 0], ["K", "4b", 0.0514, 0.2727, 0.5508], ["Ir", "2a", 0.4818, 0, 0.0595], ["Cl", "2a", 0.3434, 0, 0.2842], ["Cl", "2a", 0.6206, 0, 0.846], ["Cl", "2a", 0.874, 0, 0.5961], ["Cl", "4b", 0.1533, 0.324, 0.2089], ["Cl", "4b", 0.3076, 0.1724, 0.8968]], "relaxed_in": "r²SCAN+rVV10", "starting_structure": "a calculated one from the Alexandria database"}, "ground_state": {"method": "r²SCAN+rVV10", "program": "The DFT code, and the DFT code for spin–orbit coupling, in r²SCAN's locally collinear form", "energy_above_hull_meV_per_atom": 85}, "notes_on_the_results": {"notes": ["By their coarse meshes of k-points, the list's energies can be several meV off.", "The magnetic order is undecided, since the lowest states are too close to rank with confidence. One of them has a net moment of 1.0 μB per formula unit, and the values are for another. Spins are parallel out to 6.35 Å, and opposed in all of the Ir–Ir pairs at 7.93 Å and in none at 8.53 Å. The spins form alternating (001) layers, 7.6 Å apart. With its spins parallel, the net moment is 1.00 μB per formula unit, which counts the spin outside the spheres too.", "This is the lowest state found from 12 collinear starts. The list's distances and energies, per Ir, are from rougher runs with fewer k-points, on the structure relaxed from parallel spins. With the full k-points, and relaxed only where that promised a gain, this state lies 0.3 meV per Ir below parallel spins. Relaxing this order promised next to no gain, so its structure is the one to which the parallel start relaxed. The list leaves out further states, from +3.8 up.", "The two runs' gaps are 0.38 eV with the coupling and 0.23 eV without it. The gap with the coupling is given as it stands, so its difference from the ground state's own gap includes the change of PAW data.", "With spin–orbit coupling, Ir's spin density can point many ways within each atom, and r²SCAN has no unique form for that. The run with it takes the locally collinear form, which follows the spin's direction at each point. The gap and Ir's spin can depend strongly on that choice, and on the code. The projected form, which is the DFT code's default and takes only the spin along one axis, tends to give narrower gaps, and the multicollinear form wider ones. None is known to be the most accurate.", "The integral of the spin density's size, whatever its direction, is 1.07 μB per formula unit with the coupling and 1.09 without it."]}}